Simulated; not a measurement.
{"formula": "K2SrHfH8", "space_group": "I-4", "property": "orbital make-up of the electronic states", "method": {"name": "r²SCAN, with Löwdin's projections of the states", "program": "our DFT code", "known_error": "In our tests on 61 crystals, our DFT code and VASP agreed within 0.05 eV on a centre and 1 point on a share nine times in ten, but another choice of orbitals often changes a share by 10 to 60% of itself, and typically moves a centre by 0.1 eV, or by 0.3 for an early metal's d and 0.7 for a metal's p."}, "notes": ["Our DFT code projects the states on free atoms' orbitals, made orthogonal by Löwdin's method, and our own script averages over energy, so counts and shares are approximate.", "A shell's centre is the mean energy of the middle 80% of its filled states, over all its element's atoms, and its marks are the means around their 10% and 90% points. Its count includes its share of the bonds, so a formally empty shell has one too.", "Energies are from the valence-band top, and states are counted down to −12 eV, or −17 for K 3p and Hf 5d. A shell may have gaps between its marks, so its centre is a mean and needn't be a level. Weight in a distant band can pull a mark far out, and the centre too.", "The shares of the highest filled and the lowest empty state are means over any states that are degenerate with them. Those within 0.3 eV can differ, since a flatter band nearby can outweigh that state.", "The rest of the states lies in shells that aren't named, such as most elements' outer s, or in no orbital, as between the atoms. Most metals' empty p shells aren't projected on, so their neighbours' counts and shares take in part of that weight.", "The empty d shell of Sr is projected on for the shares, and not for the counts.", "The d shell of Sr is wide enough to take in part of the neighbours' states, so its weight in the filled states can be too high.", "These states are calculated without spin–orbit coupling, which would split Hf 5d.", "The remaining notes are on the crystal's structure and ground state.", "The gap in r²SCAN is typically 20 to 30% too narrow, by our tests."], "structure": {"cell": {"a": 6.203, "c": 8.895}, "sites": [["K", "2a", 0, 0, 0], ["K", "2c", 0, 0.5, 0.25], ["Sr", "2b", 0, 0, 0.5], ["Hf", "2d", 0, 0.5, 0.75], ["H", "8g", 0.1233, 0.3707, 0.5688], ["H", "8g", 0.1664, 0.7642, 0.6945]], "relaxed_in": "r²SCAN", "starting_structure": "a calculated one, made by putting other elements into a structure from the Materials Project or the Crystallography Open Database and relaxing it with the learned potential PET-OMat"}, "values": {"filled_shells": {"K 3p": {"electrons_per_atom": 6.0, "centre_eV": -12.74, "lower_mark_eV": -13.0, "upper_mark_eV": -12.4}, "Hf 5d": {"electrons_per_atom": 3.0, "centre_eV": -0.87, "lower_mark_eV": -1.9, "upper_mark_eV": -0.1}, "H 1s": {"electrons_per_atom": 1.4, "centre_eV": -1.31, "lower_mark_eV": -3.2, "upper_mark_eV": -0.2}}, "shares_within_0.3_eV_of_the_valence_band_top_percent": {"H 1s": 61, "Hf 5d": 31, "Sr 4d": 6, "the rest": 2}, "shares_within_0.3_eV_of_the_conduction_band_bottom_percent": {"Hf 5d": 61, "Sr 4d": 19, "H 1s": 2, "the rest": 18}, "shares_of_the_highest_filled_state_percent": {"H 1s": 60, "Hf 5d": 31, "Sr 4d": 7, "the rest": 2}, "shares_of_the_lowest_empty_state_percent": {"Hf 5d": 58, "Sr 4d": 20, "H 1s": 1, "the rest": 20}}, "ground_state": {"method": "r²SCAN", "program": "our DFT code", "energy_above_hull_meV_per_atom": 58, "magnetic_order": "none"}, "notes_on_the_results": {"notes": ["The highest energy at which K 3p holds most of the states is −12.43 eV, and the next band begins 2.60 eV above that."]}, "run_times": {"this_property": ["Our DFT code, r²SCAN single point with density of states, 2 runs (12 atoms, 6×6×6 k-mesh, 13×13×13 k-mesh for the density of states): 49 to 51 s each on 16 vCPUs (Intel Xeon).", "Of these, the runs added for the analysis of the shells (methods run: r²SCAN) used 14 vCPU-minutes.", "Of these, the runs added for the analysis of the band edges (methods run: r²SCAN) used 13 vCPU-minutes.", "A calculation may also rest on runs that weren't added for it."]}}